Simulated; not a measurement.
{"formula": "AgHf2TeO8", "space_group": "Cmmm", "property": "magnetic ordering temperature, exchange couplings and magnons", "method": {"name": "r²SCAN linear response, with a classical Monte Carlo", "program": "The DFT code and UppASD 6.0.2", "known_error": "Our tests had too few crystals with such spins to give its error."}, "notes": ["These values belong to the calculated collinear order, which may well not be the real one, and another order would have others.", "The spins are turned slightly, with all the electrons free to relax, and the energy is mapped on E = −Σ J e·e over pairs of unit vectors, so a positive J favours parallel spins.", "The response is on a k-mesh of 96 points, with 252 empty bands and a smearing of 0.05 eV.", "The model leaves out anisotropy, which can hold a collinear order against a small gain.", "The Curie–Weiss temperature is much rougher than an ordering temperature, and can have the wrong sign where couplings compete.", "A coupling's neighbours are the number of such pairs that an atom of its first site has, on average.", "With the same couplings, quantum spins S would have mean-field and Curie–Weiss temperatures (S + 1)/S times as large as these classical ones.", "The values leave out spin–orbit coupling.", "The remaining notes are on the crystal's structure and ground state.", "r²SCAN can choose the wrong magnetic order, or give one to a crystal that really has none."], "caution": "Some of these results are doubtful; see the notes after them.", "values": {"neel_temperature_K": 46, "mean_field_temperature_K": 171, "curie_weiss_temperature_K": -162, "model_keeps_the_order": false, "magnon_bandwidth_meV": null, "mean_spins_with_what_they_induce_μB": {"Ag": 0.8}, "chief_couplings": [{"pair": "Ag–Ag", "distance_Å": 4.73, "neighbours": 4, "spins": "half opposed", "J_meV": 0.01}, {"pair": "Ag–Ag", "distance_Å": 6.62, "neighbours": 2, "spins": "opposed", "J_meV": -1.1}, {"pair": "Ag–Ag", "distance_Å": 6.66, "neighbours": 2, "spins": "opposed", "J_meV": -20.4}, {"pair": "Ag–Ag", "distance_Å": 9.39, "neighbours": 4, "spins": "parallel", "J_meV": 0.36}]}, "structure": {"cell": {"a": 6.658, "b": 6.714, "c": 6.624}, "sites": [["Ag", "2a", 0, 0, 0], ["Hf", "4l", 0, 0.5, 0.2456], ["Te", "2d", 0, 0, 0.5], ["O", "4g", 0.3137, 0, 0], ["O", "4h", 0.292, 0, 0.5], ["O", "8n", 0, 0.1966, 0.2912]], "relaxed_in": "r²SCAN", "starting_structure": "a calculated one from the Alexandria database"}, "ground_state": {"method": "r²SCAN", "program": "dft", "energy_above_hull_meV_per_atom": 36, "magnetic_order": "antiferromagnetic"}, "notes_on_the_results": {"notes": ["In this calculation it is an insulator. Divalent silver is like divalent copper, for which KCuF₃ came out over four times too warm, and it has hardly been tested here.", "All of one atom's couplings add up to: Ag +44.1 meV. In such a sum each counts as positive where it favours this order. The model fades them out between 7 and 14 Å, and each sum is of the faded ones, though the chief couplings are given whole. In the model, parallel spins lie 43 meV per spin above this order, with the structure held.", "Cooled in UppASD, the model ends in a spiral or canted state, 0.06 meV per spin below this order. That gain is 0.3% of the cooled state's energy. In that state the Ag–Ag pairs at 4.73 Å that are opposed in this order have a mean cosine of 0.00, and the Ag–Ag pairs at 9.43 Å that are parallel in this order have a mean cosine of −1.00.", "In a classical Monte Carlo (UppASD) the cooled state orders at 46 K, against 171 K in mean field. That state isn't the collinear order that was calculated, but is nearly level with it and has no net moment either, so its temperatures are taken for the crystal's. In one direction its order has next to no stiffness, since its layers or chains are hardly coupled or since couplings cancel, and a lone layer or chain of such spins never quite orders. So the Monte Carlo's figure is only an estimate: the temperature at which the order spreads across the finite sample that was simulated, or across one of its layers. Whether and where the real crystal orders would depend on its anisotropy and on quantum fluctuations, which are left out.", "The remaining notes are on the crystal's structure and ground state.", "Without a U, the gap in r²SCAN of a compound with moments on an open d shell can be several times too narrow."]}, "run_times": {"this_property": ["r²SCAN single point (24 atoms, 54 k-points, spin-polarised, light settings): 10 s on 16 vCPUs (AMD EPYC).", "r²SCAN single point with exchange couplings (24 atoms, 96 k-points, spin-polarised): 6.0 min on 16 vCPUs (AMD EPYC).", "UppASD, classical Heisenberg Monte Carlo temperature scan with the model's ground state (2 spins and 68 couplings per cell, supercells of some thousands of spins): 29 s on 16 vCPUs (AMD EPYC).", "Together these used 1.8 vCPU-hours."]}}